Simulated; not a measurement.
{"formula": "Ho3(SeO3)4F", "space_group": "P6_3mc", "property": "relaxed structure and formation energy", "method": {"name": "r²SCAN", "program": "our DFT code", "known_error": "On compounds of trivalent lanthanides with 4f in the core in our tests, it missed measured volumes by 1.5% and five formation enthalpies by 0.1 eV per atom on average. Its competing phases and elements may have used any of our builds. Put on one zero, their energies agreed within 0.13 meV per atom in nine of ten, but about one magnetic run in fifty ended in another state."}, "notes": ["A learned potential took the relaxation's first steps, and DFT finished it. No distortion of lower symmetry was looked for, except any that an order of spins or orbitals brings, so the crystal may be unstable against one.", "The hull is built from a list of measured and predicted phases of these elements, in the same method. Most of those were relaxed by a learned potential and then loosely by DFT, which in a few left the potential's cell as it was.", "A label such as Se1 counts that element's sites, in the structure's order.", "Our list of phases has no other structure of this formula, so none was compared.", "Ho is calculated as trivalent, with its 4f electrons held in the core, so their moment and levels are left out. Its PAW file is pslibrary's, regenerated with an added f projector that was set by agreement with VASP.", "Holding 4f in the core leaves false steps in formation energy from one lanthanide to the next. In our tests against measurement, and relative to La₂O₃, the sesquioxides in plain r²SCAN are bound too weakly by 0.4 eV for each Pr, 0.25 for Nd and 0.1 for Sm, and too strongly by up to 0.1 for Tb to Er and 0.2 for Tm. Gd's and Lu's, with 4f in the valence, are 0.15 and 0.2 too weak on that scale. The steps are smaller in alloys. The energy above the hull mostly cancels these steps. A frozen 4f shell overstates the lanthanides' contraction. In our r²SCAN tests against measured cells, insulators' volumes were typically 2% too large with Pr or Nd and 1 to 2% too small with Dy to Tm, against 0.5% too large with Y, La or Lu.", "The gap in r²SCAN is usually too narrow, but the 4f levels that are left out, above all Pr's and Tb's, can really lie inside a wide gap, and make the real one narrower still."], "values": {"formation_energy_eV_per_atom": -2.228, "energy_above_hull_meV_per_atom": 0, "band_gap_eV": 4.33, "gap_is_direct": true, "least_direct_gap_eV": 4.33, "density_g_per_cm3": 5.47, "volume_Å3_per_atom": 15.51, "magnetic_order_without_4f_moments": "none", "dimensions_of_bonding": 3, "is_polar": true, "nearest_neighbours_Å": {"Se–O": 1.69, "Ho–O": 2.3, "Ho–F": 2.32}, "neighbours": {"Ho": "8 O at 2.30 to 2.50 Å and 1 F at 2.32 Å", "Se1 and Se2": "3 O at 1.69 to 1.71 Å [SeO₃ trigonal pyramid]", "O1, O2 and O3": "1 Se at 1.69 to 1.71 Å and 2 Ho at 2.30 to 2.50 Å", "F": "3 Ho at 2.32 Å"}, "shortest_distances_of_other_pairs_Å": {"Ho–Ho": 3.63}, "lowest_mixture_of_other_formulas": [{"formula": "Ho2(SeO3)3", "space_group": "P-1", "share_of_atoms": 0.7, "formation_energy_eV_per_atom": -2.06, "structure_is_from": "the Materials Project"}, {"formula": "Ho(SeO3)F", "space_group": "P2_1/c", "share_of_atoms": 0.3, "formation_energy_eV_per_atom": -2.613, "structure_is_from": "the Materials Project"}], "energy_above_that_mixture_meV_per_atom": -2}, "structure": {"cell": {"a": 10.316, "c": 6.732}, "sites": [["Ho", "6c", 0.4616, 0.5384, 0], ["Se", "2b", "1/3", "2/3", 0.4367], ["Se", "6c", 0.1551, 0.8449, 0.7702], ["O", "6c", 0.1843, 0.8157, 0.0103], ["O", "6c", 0.4188, 0.5812, 0.3223], ["O", "12d", 0.0809, 0.4163, 0.6967], ["F", "2b", "1/3", "2/3", 0.9509]], "relaxed_in": "r²SCAN", "before_relaxation": {"source": "a calculated one from the Materials Project", "space_group": "P6_3mc", "cell": {"a": 10.435, "c": 6.845}, "sites": [["Ho", "6c", 0.4621, 0.5379, 0], ["Se", "2b", "1/3", "2/3", 0.4344], ["Se", "6c", 0.1548, 0.8452, 0.767], ["O", "6c", 0.1821, 0.8179, 0.008], ["O", "6c", 0.4194, 0.5806, 0.3208], ["O", "12d", 0.0803, 0.417, 0.6971], ["F", "2b", "1/3", "2/3", 0.9539]]}}, "notes_on_the_results": {"notes": ["Through its 8 O and 1 F, Ho shares faces with 2 Ho, edges with 2 Ho and 2 Se, and corners with 4 Se. Through its 3 O, Se1 shares corners with 6 Ho. Through its 3 O, Se2 shares edges with 2 Ho, and corners with 2 Ho.", "The formation energy is relative to hcp Ho (taken without spin, though weak 5d moments would lower that metal by about 20 meV per atom in r²SCAN with 4f frozen), trigonal Se, O₂ molecules and F₂ molecules.", "The relaxed crystal is itself among the listed phases, one from the Materials Project, and the Materials Project or the COD lists a sample in its space group.", "No moments survive from a start with parallel spins.", "The band gap is direct, at Γ. The conduction bands are as low at a point near k = (0.17, 0, 0), to within 0.01 eV. Here k is in the reciprocal axes of the conventional cell."]}, "run_times": {"relaxation_and_ground_state": ["The learned potential PET-OMat, first guess at the structure, which DFT may not use (40 atoms): 14 s on 4 vCPUs (AMD EPYC).", "Our DFT code, r²SCAN single point, 2 runs (40 atoms): 23 s (96 k-points) and 26 s (36 k-points, spin-polarised) on 16 vCPUs (AMD EPYC).", "Our DFT code, r²SCAN relaxation (40 atoms, 36 k-points, 6 steps): 29 s on 16 vCPUs (AMD EPYC).", "Our DFT code, r²SCAN single point with band energies, 2 runs (40 atoms, 36 k-points): 24 s (bands at 13 k-points) and 31 s (bands at 24 k-points) on 16 vCPUs (AMD EPYC).", "Together these used 36 vCPU-minutes."]}}